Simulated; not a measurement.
{"formula": "C13H9Cu2N3O4", "space_group": "Pc", "property": "band gap", "method": {"name": "HSE06, without phonons or spin–orbit coupling, but for the values that name the coupling", "program": "dft", "known_error": "In our tests on 80 compounds of Cu or Ag, HSE06 missed the measured gap by 0.35 eV on average, and was usually too narrow."}, "notes": ["Coordinates of k are in the reciprocal axes of the conventional cell.", "The remaining notes are on the crystal's structure and ground state.", "r²SCAN binds monovalent Cu in oxides too weakly against divalent Cu and the metal, by about 0.1 eV for each Cu atom in our test against measurement. So it makes Cu₂O unstable against CuO and Cu, though the real one is stable."], "caution": "The crystal's structure or ground state is in some doubt; see the notes after the results.", "values": {"band_gap_eV": 2.87, "gap_type": "direct", "valence_top_at": "zone-boundary point k = (0.5, 0, 0)", "conduction_bottom_at": "zone-boundary point k = (0.5, 0, 0)", "least_direct_gap_eV": 2.87, "band_gap_with_spin_orbit_eV": 2.86}, "structure": {"cell": {"a": 10.385, "b": 5.202, "c": 12.101, "beta": 106.74}, "sites": [["Cu", "2a", 0, 0.0662, 0], ["Cu", "2a", 0.3122, 0.4244, 0.1914], ["C", "2a", 0.124, 0.1694, 0.5699], ["C", "2a", 0.3196, 0.1082, 0.3823], ["C", "2a", 0.3657, 0.0842, 0.9626], ["C", "2a", 0.4682, 0.2455, 0.9514], ["C", "2a", 0.4687, 0.0103, 0.7817], ["C", "2a", 0.5184, 0.2098, 0.8575], ["C", "2a", 0.5243, 0.4473, 0.0399], ["C", "2a", 0.7934, 0.0609, 0.1426], ["C", "2a", 0.8044, 0.2894, 0.3273], ["C", "2a", 0.8532, 0.2605, 0.2323], ["C", "2a", 0.8531, 0.4871, 0.4044], ["C", "2a", 0.9544, 0.4262, 0.222], ["C", "2a", 0.9992, 0.3824, 0.8034], ["O", "2a", 0.4914, 0.4599, 0.13], ["O", "2a", 0.6103, 0.4009, 0.5141], ["O", "2a", 0.7059, 0.0847, 0.6645], ["O", "2a", 0.8281, 0.0532, 0.0517], ["N", "2a", 0.2012, 0.3283, 0.6143], ["N", "2a", 0.3717, 0.1486, 0.2938], ["N", "2a", 0.9476, 0.6522, 0.3925], ["H", "2a", 0.0771, 0.2495, 0.797], ["H", "2a", 0.2401, 0.2368, 0.3888], ["H", "2a", 0.3215, 0.1063, 0.033], ["H", "2a", 0.5086, 0.0261, 0.2099], ["H", "2a", 0.5966, 0.3314, 0.8436], ["H", "2a", 0.6526, 0.2585, 0.5821], ["H", "2a", 0.7276, 0.1631, 0.3406], ["H", "2a", 0.8141, 0.4813, 0.977], ["H", "2a", 0.9983, 0.4103, 0.1512]], "relaxed_in": "r²SCAN+rVV10", "starting_structure": "a measured one from the Crystallography Open Database"}, "ground_state": {"method": "r²SCAN+rVV10", "program": "dft", "energy_above_hull_meV_per_atom": 237, "band_gap_eV": 1.62, "magnetic_order": "none"}, "notes_on_the_results": {"notes": ["The valence bands are as high at Γ, to within 0.01 eV.", "The gap with spin–orbit coupling is HSE06's, less the 0.01 eV that the coupling takes from the gap in r²SCAN on this structure.", "The remaining notes are on the crystal's structure and ground state.", "Its volume ends 5% smaller than in the measured structure from which it began.", "The crystal's strongest bonds, judged by their lengths, formed layers before its relaxation, and now form a three-dimensional network."]}, "run_times": {"this_property": ["HSE06 single point with band energies (62 atoms, 18 k-points, bands at 6 k-points): 46 s on 32 vCPUs (AMD EPYC).", "r²SCAN single point, 2 runs (62 atoms): 14 s (18 k-points) and 28 s (60 k-points) on 16 vCPUs (AMD EPYC).", "r²SCAN single point with band energies, 2 runs (62 atoms, 18 k-points): 26 s (bands at 21 k-points) and 48 s (bands at 62 k-points) on 16 vCPUs (AMD EPYC).", "r²SCAN+SOC single point with band energies (62 atoms, 18 k-points, with a search for the band edges over many further k-points): 3.2 min on 16 vCPUs (AMD EPYC).", "Together these used 1.8 vCPU-hours.", "Of these, the runs added for a study of the band edges with spin–orbit coupling (methods run: r²SCAN, r²SCAN+SOC) used 82 vCPU-minutes.", "A calculation may also rest on runs that weren't added for it."]}}